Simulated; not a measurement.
{"film": "amorphous In–Ga–Zn oxide (In:Ga:Zn = 3:1:1)", "defect": "one Cl in place of an O", "series": "Cl atoms in place of O in amorphous In–Ga–Zn oxide (In:Ga:Zn = 3:1:1), from site to site", "method": "Plane-wave PAW DFT in our DFT code, at the one k-point (¼, ¼, ¼) and at the film's own fixed lattice. r²SCAN found the structures, with the middle of a smooth cutoff at 330 eV in the searches and then at 540 eV. HSE06, DD-PBE0 and HISS are single points at those structures, at 510 eV. DD-PBE0 has 1/ε∞ = 0.26 of exact exchange, by the film's calculated ε∞, and HISS is a double range-separated hybrid. An even number of electrons was relaxed without spin, and then tested for a lower magnetic state in r²SCAN, but not in the hybrids. \"HSE06, relaxed\" is no single point, but has each structure converged again in HSE06. At each charge DFT relaxed starting structures about the site. Where a first round of those gave a form of the wanted sort, with an even number of electrons, a learned potential proposed more. The lowest form of that sort was taken, which needn't be the lowest in the cell. Where hops were searched, it then settled, step by step, into any lower minimum that it reaches with its charge kept, either over less than 0.2 eV or, if that minimum is no hop away, by a way no higher than its lowest hop. The film wasn't annealed about it. At +1 it's the ion Cl⁻ at the chosen O's site, or within 2.5 Å of it. At −1, r²SCAN searched for a form that traps two further electrons on metals, of which one lies within 4.2 Å of that site or of the ion. Where there is none, or the level (+1/−1) lies over the conduction edge, it's a shallow donor as far as this search shows, and any such trap is at most metastable. Its starts had the ion at or beside its site, so that form and level are for an ion that has had no time to diffuse away. Parting into a neutral vacancy and a distant ion is often lower, and is estimated apart, where both were calculated. That adds the vacancy's formation energy to that of the added ion that is its cell's lowest in r²SCAN, with no interaction or barrier. Charge 0 wasn't searched, since all three traps of one electron that we tested gave it to the band in a larger cell. A formation energy has the Fermi level at the same method's conduction edge, counts Cl from ½Cl₂ and O from ½O₂ at rest, and has Kumagai and Oba's correction for a charge's images. A level (q/q′) is the Fermi level at which those charges' lowest forms tie. Unless they say otherwise, levels are counted from the same method's conduction edge in the perfect cell, with its atoms at rest, so a positive one is in the band. The valence edge is that cell's highest filled level, and a level under it means that the holes would rather be in the band. Two charges' forms may lie at different places, and what is calculated from both then includes the energy of that move. The edges are from a 2×2×2 mesh through Γ. Electrons that spread over more than a quarter of the atoms are the band's, and give no value. Atoms' charges and spins, lengths and harmonic wavenumbers are r²SCAN's, the last with all but the defect's own atoms held. A free energy adds the ideal gases, those atoms' modes and an O₂'s spin states, less the chosen O's three modes for each O of the film that those atoms include or replace, and no other change in the film's vibrations or edges. To see whether the glass itself had relaxed, each of r²SCAN's forms was undone and relaxed, which can miss a gain. A form one hop away wasn't, and may include one. It's the end of a hop that was recorded, and others may end lower. In, Ga and Zn count as bonded to O, F or N within 2.65, 2.35 and 2.5 Å, and to Cl within 0.35 more. Two anions are bonded within 2.1 Å, or 2.3 with Cl. A metal's count of O leaves out an added O₂. Its bond to O is broken or made if it passes that length by 0.15 Å on both sides. Coordinates are in Å from the middle of the defect's anions, or from the O that has most of a lone hole, as are a form's distances to the chosen site and to other forms. The film's change leaves out any atom that is added or taken out, with its bonds.", "film's_making": "The film is modelled by 8 cubic, periodic and stoichiometric cells of 168 atoms, with no surface and no hydrogen of their own. A learned potential cooled each from a melt, at 10 K/ps from 1,900 to 700 K, at no pressure. r²SCAN relaxed the cells to zero pressure, though a cube keeps a shear stress of about 1 GPa, and aged them: it put a vacancy (neutral, and +2) or a proton at each O, or a hydride beside each metal atom, relaxed, undid that and relaxed again, and kept any form that was over 0.04 eV lower with no O–O or metal–metal bond. A wider search can still find lower ones. A sputtered or ALD film isn't made so, and its structure may differ.", "known_errors": "At 30 sites of ten such defects in three compositions, r²SCAN's search was repeated with up to twice the starts and other random shakes. Of their 55 forms, 51 kept their energy within 0.05 eV. The other four differed by 0.3 to 0.5 eV (20 to 35% of r²SCAN's mean gap), two each way, so a search can miss a lower form. The two that fell were among the five traps beside F or Cl, so the level (+1/−1) may well be too high, there by 0.15 eV. In cells four times as large, relaxed again in r²SCAN at the lower cutoff and with no new search, 55 formation energies moved by 0.13 eV, and 39 levels by 0.12 (root mean squares; both about 9% of that gap). Those of charged added O, of two holes and of two trapped electrons moved by up to 0.5. At the same structures, 16 r²SCAN levels differed in VASP by 0.04 eV, and 47 formation energies by 0.08 (root mean squares; 3 and 6% of that gap). At 15 sites this defect's formation energy at +1 was higher there, by 0.13 eV (9%) on average, for a reason that we haven't traced. From each method's conduction edge, 27 two-electron levels of added O, and of N, F or Cl in an O's place, lay on average 0.60 eV higher in r²SCAN than in the RPA with G₀W₀'s edge, and 0.42 higher in HSE06 (20 and 14% of G₀W₀'s gap). DD-PBE0's and HISS's differed from the RPA's by 2 and 4% of it (root mean squares).", "lab_check": "No energy or level of this defect in an amorphous film was compared with a measurement, so those and their trends with composition are unchecked. In crystals, the enthalpies of making ZnCl₂, GaCl₃ and InCl₃ from their metals' oxides and Cl₂, with O₂ given off, were compared with measured ones, at 298 K and with r²SCAN's harmonic modes. HSE06's were 0.06 eV off for each Cl (a root mean square; 25% of these small enthalpies), within our bar of 0.2 eV, r²SCAN's 28%, DD-PBE0's 24% and HISS's 9%. HSE06's changes between metals were off by 12% of the measured changes, within our bar of 50%. None has dispersion, which would lower these open crystals, so errors may cancel there. HSE06's gap of amorphous InGaZnO₄ is 21% under measured ones, and DD-PBE0's and HISS's are 8 to 9% over.", "cell": {"atoms": "In42 Ga14 Zn14 O98", "side_Å": 12.97, "film's_density_g/cm³": 6.27}, "site": "cell 8, site 148 (InGa2), an O that was chosen at random, apart from its cell's others", "that_O_in_the_perfect_film": {"its_metals_(and_how_many_O_each_has)": "Ga at 1.85 Å (5 O), Ga at 1.95 Å (6 O), In at 2.16 Å (5 O)", "Bader_charge_e": -1.3, "electron's_potential_energy_over_the_mean_at_O_eV": 0.75, "atoms_within_3.5_Å_of_it_xyz": "O 0.00 0.00 0.00; Ga -1.16 1.21 0.79; Ga -0.64 -0.01 -1.84; In 1.52 -1.38 0.66; O -2.14 -1.01 -1.19; O -1.37 2.05 -1.03; O 1.04 1.03 -2.39; O -1.05 0.63 2.67; O 2.98 0.14 0.25; O 0.27 -3.01 0.02; O 0.22 -1.71 -2.51; O 1.38 2.79 0.20; O -3.10 0.78 1.02; O 1.82 -1.03 2.68; In 2.96 -0.03 -1.84"}, "cell's_gap_eV": {"r²SCAN": 0.95, "HSE06": 2.0, "DD-PBE0": 2.79, "HISS": 2.9, "HSE06, relaxed": 2.06}, "calculated_static_permittivity_in_the_correction": 13.9, "charges": [{"charge": "+1", "starting_structures": "24, of which 1 went to another place or bonding", "it_is": "a chloride ion", "its_anions": [{"atom": "Cl", "its_metals_(and_how_many_O_each_has)": "Ga at 2.26 Å (4 O), Ga at 2.55 Å (5 O), In at 2.62 Å (5 O)", "Bader_charge_e": -0.65}], "from_the_chosen_site_Å": 0.38, "film's_change": {"furthest_move": "In by 0.75 Å", "move_over_0.5_Å": "1 In", "bonds_made": "1 In–O"}, "atoms_within_3.5_Å_xyz": "Cl 0.00 0.00 0.00; Ga -1.61 1.48 0.56; Ga -0.90 0.15 -2.38; In 1.85 -1.77 0.56; O -2.26 -0.84 -1.53; O -1.54 2.04 -1.33; O -1.38 0.86 2.42; O 2.91 0.10 -0.02; O 0.20 -3.00 -0.28; O 0.80 1.13 -2.69; O 1.70 -0.98 2.47; O 1.23 2.91 -0.09; O 0.03 -1.56 -2.87; In 2.75 -0.01 -2.11; In 0.52 0.48 3.41", "its_own_atoms'_wavenumbers_cm⁻¹": [320, 211, 139], "formation_energy_eV": {"r²SCAN": 0.48, "HSE06": 0.72, "DD-PBE0": 1.04, "HISS": 1.09, "HSE06, relaxed": 0.73}, "of_which_the_images'_correction_in_r²SCAN_eV": 0.09, "to_add_for_a_free_energy_eV": {"against": "1 bar of Cl₂ and 0.2 bar of O₂", "100 °C": -0.04, "250 °C": -0.06}}, {"charge": "−1", "starting_structures": "50, of which 37 shared their charge with a band, or had no bond to hold it", "it_is": "a chloride ion, with two electrons trapped near it", "its_anions": [{"atom": "Cl", "its_metals_(and_how_many_O_each_has)": "Ga at 2.37 Å (4 O), Ga at 2.49 Å (5 O), In at 2.76 Å (4 O)", "Bader_charge_e": -0.67}], "trapped_electrons": {"of_the_highest_filled_level": "In with 4 O has 23% (and gains 0.66 e), In with 4 O has 14% (and gains 0.37 e)", "closest_of_those_metals": "In–In at 3.27 Å, against 3.68 in the perfect film"}, "from_the_chosen_site_Å": 0.57, "film's_change": {"furthest_move": "O by 2.60 Å", "move_over_0.5_Å": "3 O and 2 In", "bonds_broken": "2 In–O", "bonds_made": "4 In–O"}, "atoms_within_3.5_Å_xyz": "Cl 0.00 0.00 0.00; Ga -1.40 1.82 0.59; Ga -0.76 0.46 -2.33; In 2.38 -1.04 0.92; O -2.19 -0.56 -1.66; O -1.16 1.15 2.38; O -1.33 2.33 -1.28; O 2.88 0.78 -0.02; O 0.19 -1.27 -2.77; O 0.14 -3.09 -0.28; O 0.94 1.49 -2.65; Zn -1.14 -2.80 1.08; In -1.44 -2.48 -1.86; O -1.71 -1.73 2.44; In 0.88 0.68 3.26", "its_own_atoms'_wavenumbers_cm⁻¹": [241, 229, 140], "trapped_electrons'_Kohn–Sham_level_from_the_conduction_edge_eV": {"r²SCAN": 0.02, "HSE06": -0.4, "DD-PBE0": -1.08, "HISS": -0.77, "HSE06, relaxed": -0.61}, "formation_energy_eV": {"r²SCAN": 3.89, "HSE06": 3.92, "DD-PBE0": 3.6, "HISS": 3.91, "HSE06, relaxed": 3.87}, "of_which_the_images'_correction_in_r²SCAN_eV": 0.06, "to_add_for_a_free_energy_eV": {"against": "1 bar of Cl₂ and 0.2 bar of O₂", "100 °C": -0.05}}], "between_the_charges'_forms_in_r²SCAN_Å": {"+1 and −1": 0.4}, "levels_from_the_conduction_edge_eV": {"(+1/−1)": {"r²SCAN": 1.71, "HSE06": 1.6, "DD-PBE0": 1.28, "HISS": 1.41, "HSE06, relaxed": 1.57}}, "stablest_of_these_charges_at_the_conduction_edge,_before_any_hop": {"r²SCAN": "+1", "HSE06": "+1", "DD-PBE0": "+1", "HISS": "+1", "HSE06, relaxed": "+1"}, "those_methods_agree_on_it": true, "formation_energy_of_this_site's_bare_vacancy,_before_any_settling_elsewhere,_by_charge_eV": {"+2": {"r²SCAN": 1.12, "HSE06": 1.14, "DD-PBE0": 1.83, "HISS": 1.98, "HSE06, relaxed": 1.19}, "0": {"r²SCAN": 3.75, "HSE06": 3.54, "DD-PBE0": 3.58, "HISS": 4.03, "HSE06, relaxed": 3.52}}, "energy_of_filling_it_from_½Cl₂,_with_electrons_at_the_conduction_edge_eV": {"from charge 0 to +1": {"r²SCAN": -3.27, "HSE06": -2.82, "DD-PBE0": -2.54, "HISS": -2.94, "HSE06, relaxed": -2.79}, "from charge +2 to +1": {"r²SCAN": -0.64, "HSE06": -0.42, "DD-PBE0": -0.79, "HISS": -0.89, "HSE06, relaxed": -0.46}}, "if_it_parts_into_that_vacancy_and_a_distant_ion": {"added_ions_compared_in_this_cell": 1, "formation_energy_of_the_lowest_at_−1_eV": {"r²SCAN": -0.58, "HSE06": -0.41, "DD-PBE0": -0.79, "HISS": -0.99, "HSE06, relaxed": -0.45}, "its_sum_with_the_neutral_vacancy's_eV": {"r²SCAN": 3.16, "HSE06": 3.13, "DD-PBE0": 2.79, "HISS": 3.03, "HSE06, relaxed": 3.07}, "that_sum_over_the_searched_form_at_−1_eV": {"r²SCAN": -0.73, "HSE06": -0.79, "DD-PBE0": -0.81, "HISS": -0.88, "HSE06, relaxed": -0.79}, "level_(+1/−1)_with_that_sum,_from_the_conduction_edge_eV": {"r²SCAN": 1.34, "HSE06": 1.2, "DD-PBE0": 0.88, "HISS": 0.97, "HSE06, relaxed": 1.17}, "note": "The bare vacancy is shallow in r²SCAN, so the band may take its electrons."}, "notes": ["At charge −1, in r²SCAN, the highest filled level lies over the conduction edge or within 0.3 eV of it, so in a larger cell the band may take its electrons.", "In r²SCAN, HSE06, DD-PBE0, HISS and relaxed HSE06 it's a shallow donor here, unless the ion can leave its site behind, and this form at −1 is at most metastable."], "note_on_the_runs": "A run of rough relaxations has up to four, with the time of all and the steps of the longest.", "run_times": ["rough r²SCAN relaxations of a search, in our DFT code, 31 runs (168 atoms): 86 to 4,168 s each on 4 vCPUs (AMD EPYC, Intel Xeon).", "relaxations with a learned potential, and not DFT (168 atoms): 7 s on one shared H100.", "r²SCAN relaxation and single point, in our DFT code, 3 runs (168 atoms): 242 to 304 s each on 8 vCPUs (AMD EPYC).", "single points in HSE06, DD-PBE0, HISS, with the search for lower states, in our DFT code, 2 runs (168 atoms): 991 to 1,306 s each on 16 vCPUs (AMD EPYC).", "HSE06 relaxation and single point, in our DFT code, 2 runs (168 atoms): 541 to 560 s each on 16 vCPUs (AMD EPYC).", "r²SCAN force constants by finite differences, in our DFT code, 3 runs (168 atoms): 306 to 415 s each on 8 vCPUs (AMD EPYC).", "the molecule Cl₂ in each method, with its modes, in our DFT code (2 atoms): 277 s on 8 vCPUs (Intel Xeon).", "the molecule O₂ in each method, in our DFT code (2 atoms): 46 s on one H200.", "rough r²SCAN relaxations of a search, in our DFT code (168 atoms): 62 s on 8 vCPUs (AMD EPYC).", "single points in HSE06, DD-PBE0, HISS, with the search for lower states, in our DFT code (168 atoms): 39 s on one H200.", "HSE06 relaxation and single point, in our DFT code (168 atoms): 23 s on one H200.", "single points in r²SCAN, HSE06, DD-PBE0, HISS, with the search for lower states, in our DFT code (168 atoms): 119 s on one H200.", "single points in HSE06, with the search for lower states, in our DFT code (168 atoms): 42 s on one H200."]}